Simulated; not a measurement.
{"formula": "Ba2CoZn4", "space_group": "I4/mmm", "property": "magnetocrystalline anisotropy and orbital moments", "method": {"name": "r²SCAN with spin–orbit coupling, in the projected form, by second variation, summed by tetrahedra", "program": "dft", "known_error": "On 20 ferromagnetic metals in our tests, given their measured structures and orders, it had the measured easy direction for 16 and the anisotropy constant within a factor of two for 10, but another order can reverse its sign. r²SCAN has no unique form for spins that can tilt. On 60 random magnets with small cells, in the DFT code but with smearing, older PAW data and coarser k-meshes, the spin–orbit part in its multicollinear form, which we trust less, differed from the projected form's by a median of 21%, and had the other sign for 6. In the projected form, second variation came within 10% of self-consistent runs for 56 of the 58 of those that had both."}, "notes": ["In the calculated order, spins are opposed in all of the Co–Co pairs at 4.76 Å and in none at 6.73 Å. The real crystal's pattern can be another.", "The anisotropy is for 0 K, and includes the dipolar energy. We haven't tested the orbital moments against measurements.", "The remaining notes are on the crystal's structure and ground state.", "r²SCAN puts the magnetic metals Cr, Fe and Co too low in energy beside many of their compounds, so one that has been made can seem unstable, most of all where that element is among its competing phases.", "r²SCAN can give a metal moments that are too large, or that the real one lacks, and can choose the wrong order."], "caution": "Some of these results are doubtful; see the notes after them.", "values": {"anisotropy_constant_MJ_per_m3": 0.0025, "anisotropy_energy_meV_per_magnetic_atom": 0.003, "easy_axis": "[110]", "hard_axis": "[1 −1 0]", "direction_is_clear_of_the_k_point_error": false, "orbital_moments_μB": {"spins along [110]": {"Co": 0.068}, "spins along c": {"Co": 0.054}}}, "structure": {"cell": {"a": 4.759, "c": 16.882}, "sites": [["Ba", "4e", 0, 0, 0.3535], ["Co", "2a", 0, 0, 0], ["Zn", "4c", 0, 0.5, 0], ["Zn", "4e", 0, 0, 0.1337]], "relaxed_in": "r²SCAN", "starting_structure": "a calculated one from the Alexandria database"}, "ground_state": {"method": "r²SCAN", "program": "dft", "energy_above_hull_meV_per_atom": 135, "magnetic_order": "antiferromagnetic"}, "notes_on_the_results": {"notes": ["Spin–orbit coupling is added to the collinear state by second variation. In r²SCAN the spin moments within atomic spheres are Co ±1.17 μB.", "The easiest direction comes out as [110]. Spins along c cost 0.0030 meV per magnetic atom more, and along [1 −1 0], the hardest, 0.0401. The barrier between the first two is K = 0.0025 MJ/m³, to within about 0.0036 from the k-points and how they are summed. K is too near its error, so which direction is easier isn't settled. The order has less symmetry than the crystal, and this is for the domain whose spins are reversed by the shortest step along [1 −1 1] and kept by that along [111].", "In meV per magnetic atom, the energy along c less that along [110] is made of −0.0008 from spin–orbit coupling in second variation with smearing, +0.0018 from removing the smearing and +0.0020 from the dipolar fields between the atoms (without a sample's shape). Half the change in each element's spin–orbit energy is Ba −0.0587, Co +0.0902, Zn −0.0286. That splits what two elements cause together equally between them, and would add up to the first part if second order were exact. The shares leave out what removing the smearing adds, so they are at best a rough guide to which element causes the anisotropy.", "Orbital moments are means over a site's atoms, projected on orthogonalised (Löwdin) atomic orbitals, in second variation, and positive where parallel to the atom's spin.", "The elements' parts nearly cancel, so second variation may be far off a self-consistent result.", "The dipolar part is summed over the spin density of the run without spin–orbit coupling. It leaves out each atom's field on itself, taking an atom to be all the points that lie nearest to it. With touching spheres as the atoms, it would be +0.0023 meV per magnetic atom, in place of +0.0020.", "In its projected form, r²SCAN sees the spin density only along the direction that is being tested, so a tilt of the spins away from that direction has no exchange field.", "The finest k-mesh has 1,296 points. The directions' energies are summed on it by tetrahedra, which have no smearing but converge more slowly with the k-mesh. The density, the spin and orbital moments and the elements' shares have a Gaussian smearing of 0.1 eV. The PAW data and the cutoff, of 561 eV, are the defaults of the DFT code."]}, "run_times": {"this_property": ["r²SCAN single point (14 atoms, 162 k-points, spin-polarised): 70 s on 8 vCPUs (Intel Xeon).", "NumPy and SciPy, dipolar sum over the spin density: 14 s on 8 vCPUs (Intel Xeon).", "r²SCAN single point with force-theorem magnetic anisotropy, continued from the converged state (14 atoms, 162 k-points, 1,296-point k-mesh for the non-self-consistent bands, spin-polarised): 15 min on 8 vCPUs (Intel Xeon).", "Together these used 2.2 vCPU-hours."]}}